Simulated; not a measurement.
{"formula": "Sc5SiS4", "space_group": "I4/m", "property": "surface energy and work function", "of": {"face": "(0 0 1)", "termination": "Sc5SiS4, with Sc5SiS4 at 2.63 Å beneath it as cut"}, "method": {"name": "r²SCAN on a slab", "program": "dft", "known_error": "In our r²SCAN tests, work functions were 0.2 eV too low on average and up to 0.7 (37 faces of 16 crystals), and five elements' mean surface energies within 21% of measurement; compounds' are untested."}, "notes": ["The surface stress is rough: in our test on one face of a metal, it went from 0.8 to 1.9 N/m with the mesh and the thickness.", "The cut breaks 11.5 Sc–S (2.63 Å) and 2.9 Sc–Si (2.63 Å) bonds per nm², for the two new faces together.", "The slab is bare and stoichiometric. A learned potential (PET-OMat) chose its cut and starting positions, from which r²SCAN relaxed it. A reconstruction may have been missed, and no other thickness was tried."], "values": {"surface_energy_J_per_m2": 0.69, "work_function_eV": 3.06, "tensile_surface_stress_averaged_over_directions_N_per_m": 1.7, "outer_atoms_move_out_from_slab_middle_A": {"Sc": -0.17, "Si": 0.26, "S": 0.07}}, "structure": {"cell": {"a": 8.34, "c": 5.26}, "sites": [["Sc", "2a", 0, 0, 0], ["Sc", "8h", 0.2035, 0.4022, 0], ["Si", "2b", 0, 0, 0.5], ["S", "8h", 0.0995, 0.6981, 0]], "relaxed_in": "r²SCAN", "starting_structure": "a calculated one from the Alexandria database", "slab": {"atoms": 40, "thickness_A": 10.5, "surface_cell": {"a": 8.34, "b": 8.34, "gamma": 90.0}}}, "ground_state": {"method": "r²SCAN", "program": "dft", "energy_above_hull_meV_per_atom": 2, "magnetic_order": "none"}, "run_times": {"this_property": ["The learned potential PET-OMat, first guess at the structure, which DFT may not use (10 atoms): 8 s on 4 vCPUs (AMD EPYC).", "The learned potential PET-OMat, screening and relaxations of candidate slabs, 3 runs (at most 112 atoms): from 31 s (1 face) to 2.6 min (14 faces) on 16 vCPUs (AMD EPYC), summing to 4.2 min.", "r²SCAN relaxation in a fixed cell, 4 runs (cell with vacuum): from 17 s (40 atoms, 25 k-points, 4 steps) to 84 s (60 atoms, 21 k-points, 5 steps) on 16 vCPUs (AMD EPYC), summing to 2.9 min.", "r²SCAN single point, 8 runs: from 12 s (10 atoms, 11×11×11 k-mesh) to 1.7 min (60 atoms, 44 k-points, cell with vacuum) on 16 vCPUs (AMD EPYC), summing to 5.6 min.", "Together these used 3.4 vCPU-hours.", "These runs were for 4 cuts of its faces together."]}}